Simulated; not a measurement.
{"formula": "FeCoPt2", "space_group": "Cmmm", "property": "magnetic moments under pressure", "method": {"name": "r²SCAN, from cells of slightly less and more volume with the shape and atoms relaxed, at 0 K", "program": "dft", "known_error": "In our tests of r²SCAN on three strongly magnetic metals, the net moment's fall with pressure was within 12% of the measured one in two of them, but three times too small in YFe₂, and in 29 crystals whose d ln m/d ln V was 1 or more, another meta-GGA found no magnetic order in half, and typically differed by a factor of two in the rest."}, "notes": ["The values leave out spin–orbit coupling.", "The remaining notes are on the crystal's structure and ground state.", "r²SCAN puts the magnetic metals Cr, Fe and Co too low in energy beside many of their compounds, so one that has been made can seem unstable, most of all where that element is among its competing phases.", "r²SCAN can give a metal moments that are too large, or that the real one lacks, and can choose the wrong order."], "caution": "Some of these results are doubtful; see the notes after them.", "values": {"log_moment_slope_with_log_volume": 0.38, "hydrostatic_bulk_modulus_GPa": 222}, "structure": {"cell": {"a": 5.425, "b": 7.43, "c": 2.711}, "sites": [["Fe", "2a", 0, 0, 0], ["Co", "2b", 0.5, 0, 0], ["Pt", "4f", 0.25, 0.25, 0.5]], "relaxed_in": "r²SCAN", "starting_structure": "a calculated one from the Alexandria database"}, "ground_state": {"method": "r²SCAN", "program": "dft", "energy_above_hull_meV_per_atom": 34, "magnetic_order": "ferromagnetic"}, "notes_on_the_results": {"notes": ["With 2% less and more volume (steps of 0.02 in ln V), and the shape and atoms relaxed, in the same magnetic order, the pressure changes by +4.68 and −4.21 GPa, which is a bulk modulus of 222 GPa. Each 1% of volume changes a by 0.33%, b by 0.34% and c by 0.33%.", "The integral of the spin density's size, which is 1.68 μB per atom, changes by −0.76% when squeezed and by +0.76% when stretched, so d ln m/d ln V is 0.38. The net moment changes by −0.039 and +0.041 μB per formula unit.", "Its elastic constants didn't settle whether the structure is mechanically stable, and these results are for it with its symmetry kept.", "The remaining notes are on the crystal's structure and ground state.", "The crystal lies 34 meV per atom above another structure of this formula, one from OQMD in space group P4/mmm."]}, "run_times": {"this_property": ["r²SCAN relaxation in a fixed cell, 8 runs (4 atoms, 3,744 k-points, spin-polarised, 1 step): 21 to 43 s each on 16 vCPUs (Intel Xeon), summing to 3.7 min."]}}